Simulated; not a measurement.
{"formula": "Sr4Y2Fe6O15", "space_group": "Fmm2", "property": "altermagnetism and spin splitting", "method": {"name": "r²SCAN+U (U = 2.5 eV on Fe)", "program": "dft", "known_error": "Its classing of a given order agreed with a second analysis for all 137 antiferromagnets in our tests, and r²SCAN overstated the largest splitting by 40% in the one metal that we set against photoemission (Yang et al., arXiv:2405.12575)."}, "notes": ["The remaining notes are on the crystal's structure and ground state.", "In our tests on oxides, the gap in r²SCAN with a U missed measured ones by 0.5 eV on average, and was about as often too wide as too narrow.", "r²SCAN+U can choose the wrong magnetic order, or give one to a crystal that really has none.", "With a U, an order of the d orbitals can distort a crystal far more than it really does."], "caution": "Some of these results are doubtful; see the notes after them.", "values": {"is_altermagnet": true, "largest_spin_moment_within_a_sphere_μB": 3.7, "wave_type": "d", "mean_splitting_in_the_top_1_eV_of_filled_states_eV": 0.002, "mean_splitting_in_the_bottom_1_eV_of_empty_states_eV": 0.016, "largest_splitting_in_those_filled_states_eV": 0.01, "is_clearly_below_other_sorts_of_order": false, "best_other_order_less_best_altermagnet_meV_per_magnetic_atom": -19}, "structure": {"cell": {"a": 7.597, "b": 7.726, "c": 23.801}, "sites": [["Sr", "8c", 0, 0.2306, 0], ["Sr", "8c", 0, 0.2329, 0.1568], ["Y", "8c", 0, 0.2493, 0.3294], ["Fe", "8d", 0.2444, 0, 0.4107], ["Fe", "8d", 0.2445, 0, 0.5773], ["Fe", "8d", 0.245, 0, 0.7482], ["O", "4a", 0, 0, 0.0814], ["O", "4a", 0, 0, 0.2661], ["O", "4a", 0, 0, 0.383], ["O", "4a", 0, 0, 0.7776], ["O", "4a", 0, 0, 0.8964], ["O", "8b", 0.25, 0.25, 0.0775], ["O", "8b", 0.25, 0.25, 0.2704], ["O", "8b", 0.25, 0.25, 0.3892], ["O", "8d", 0.2244, 0, 0.4882], ["O", "8d", 0.2279, 0, 0.671]], "relaxed_in": "r²SCAN+U (U = 2.5 eV on Fe)", "starting_structure": "a calculated one from the Materials Project"}, "ground_state": {"method": "r²SCAN+U", "program": "dft", "energy_above_hull_meV_per_atom": 63, "magnetic_order": "antiferromagnetic"}, "notes_on_the_results": {"notes": ["These values belong to the calculated collinear order, which may well not be the real one, and another order would have others. With no atom moved, an order that alternates from cell to cell lies 19 meV per Fe lower than the order that the search found.", "In the calculated order, spins are opposed in all of the Fe1–Fe1 pairs at 3.71 Å and in all of the Fe2–Fe2 pairs at 3.72 Å. An element's sites are numbered as they come in the structure. The real crystal's pattern can be another.", "It is an altermagnet, of d-wave type. No translation or inversion takes one spin's atoms to the other's, but a twofold rotation does. So the two spins' bands are split, with a sign that changes across two surfaces through Γ. Of the orders that were searched, the best that isn't an altermagnet lies 2.3 meV per Fe higher. An order that alternates from cell to cell is no altermagnet. For each of the 4 distinct ways to double the cell, the one that is most like this order was also run, with no atom moved from this order's own relaxed structure. The lowest of those, which alternates across the (001) planes, lies 19 meV per Fe lower. The energy that is given for the best other order counts the lowest of the doubled cells too.", "The splittings leave out spin–orbit coupling, and are between each band and the same band of the other spin at its k-point. A mean splitting is over a mesh of 251 k-points that is skewed to keep off the planes where symmetry allows no splitting. The largest splitting found in the top 1 eV of the filled states is 0.010 eV, between −0.98 and −0.97 eV from the valence top, at a point near k = (0.35, 0.01, 0.47). Bands are paired in order of energy, which understates a splitting where they cross. Here k is in the reciprocal axes of the conventional cell.", "Its class and wave type belong to the distorted crystal, and can be others in space group Fmmm, with which the relaxation began.", "The remaining notes are on the crystal's structure and ground state.", "The crystal's structure is within 0.1 Å of space group Fmmm.", "The crystal's relaxation began in space group Fmmm with 27 atoms in the primitive cell, and didn't keep that symmetry.", "The lowest calculated mixture of competing phases rests on the fitted energy of Fe, with which that metal's compounds are usually off by 0.1 eV for each of its atoms, and seldom by over 0.3. Alloys and other metal-rich compounds of Fe are left out in r²SCAN+U, and one of them might lower the mixture."]}, "run_times": {"this_property": ["r²SCAN+U single point with band energies (27 atoms, 120 k-points, bands at 125 k-points, spin-polarised): 1.9 min on 16 vCPUs (AMD EPYC).", "r²SCAN+U single point, 5 runs (spin-polarised): from 29 s (27 atoms, 64 k-points) to 82 s (54 atoms, 32 k-points) on 16 vCPUs (AMD EPYC), summing to 5.3 min.", "Together these used 1.9 vCPU-hours."]}}